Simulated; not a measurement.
{"formula": "MgPaSbO6", "space_group": "P-31c", "property": "Mössbauer parameters", "of": {"nucleus": "121Sb"}, "method": {"name": "r²SCAN", "program": "dft", "known_error": "In our tests its isomer shifts missed 16 measured ones by 0.5 mm/s on average, and its quadrupole couplings missed 83 measured ones of various elements, three of them Sb's, by 10% in the median."}, "notes": ["The parameters are for atoms at rest. Velocities are for the γ ray of 37.13 keV. The coupling is eQVzz, for the ground level's tabulated quadrupole moment Q of −543 mb (Stone, IAEA, INDC(NDS)-0833, 2021).", "The isomer shift is against InSb, from the density at the nucleus by a straight line that is fitted to the measured shifts of 16 sites. In our tests that line put InSb itself at +0.47 mm/s, and not at zero. How well it ranks similar crystals hasn't been tested.", "Spin–orbit coupling is left out, which can move the gradients at and beside Pa and Sb. In our tests it moved some heavy elements' by next to nothing, and Bi's in Bi₂Se₃ by over half.", "The remaining notes are on the crystal's structure and ground state.", "Few compounds of Pa have been made, so a missing competing phase is likelier than usual.", "Where empty 5f levels set the gap, that in r²SCAN can be far narrower than a hybrid functional's, and we haven't tested it against measurement.", "With spin–orbit coupling a gap in r²SCAN is usually too narrow, so it needn't be nearer the real one than the gap without."], "values": {"sites": {"Sb": {"isomer_shift_mm_per_s": 8.3, "quadrupole_coupling_mm_per_s": -0.84, "Vzz_1e21_V_per_m2": 1.91, "asymmetry": 0, "Vzz_axis": "along c"}}}, "structure": {"cell": {"a": 5.189, "c": 9.574}, "sites": [["Mg", "2c", "1/3", "2/3", 0.25], ["Pa", "2b", 0, 0, 0], ["Sb", "2d", "2/3", "1/3", 0.25], ["O", "12i", 0.0142, 0.351, 0.6343]], "relaxed_in": "r²SCAN", "starting_structure": "a calculated one from the Alexandria database"}, "ground_state": {"method": "r²SCAN", "program": "dft", "energy_above_hull_meV_per_atom": 17, "magnetic_order": "none"}, "notes_on_the_results": {"notes": ["By Löwdin's projections, Sb's valence shell holds 0.98 s and 1.79 p electrons, of which the p orbital along the axis of Vzz holds 0.58 electrons, and the two across it 0.61 each on average. These counts move charge from anions to cations, so they compare only between sites with like neighbours, and to about 0.03 electron. In our tests an imbalance of under 0.2 electron followed the gradient poorly. In a few test crystals an s electron was worth about −19 mm/s of shift, and a p electron +1."]}, "run_times": {"this_property": ["r²SCAN single point with electric field gradients (18 atoms, 196 k-points): 20 s on 4 vCPUs (Intel Xeon).", "r²SCAN single point (18 atoms, 196 k-points): 27 s on 4 vCPUs (Intel Xeon).", "Together these used 3.1 vCPU-minutes."]}}